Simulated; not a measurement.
{"reaction": "Sb(OiPr)3 → Sb(OiPr)2 + OiPr", "what": "Loss of OiPr from triisopropoxoantimony as a radical, in the gas", "ligands": {"OiPr": "isopropoxo"}, "about": "Each species is calculated as one uncharged molecule in vacuum, in its lowest form found, whatever its form in a real solid, liquid or vapour. Molecules are chosen to fill series, and some have never been made.", "series": ["Loss of OiPr from M(OiPr)3 as a radical, in the gas", "Loss of X from SbX3 as a radical, in the gas", "Loss of OiPr from Sb(OiPr)Z2 as a radical, in the gas"], "method": {"program": "The DFT code, in Gaussian basis sets, with all electrons and scalar relativity (X2C).", "structures": "Shapes, conformers and spins were searched with the learned potential OrbMol-v2. The lowest few of each spin were then relaxed in PBE0-D3(BJ), which also gave the harmonic vibrations. That used x2c-TZVPPall on C and H, and the energies' basis on other atoms.", "energies": "Single points on those structures, each with a search for lower electronic states, in x2c-TZVPPall (quadruple zeta from K on) with added diffuse functions, and with no counterpoise correction. Open shells are unrestricted, and so is a singlet where that lowers it. Each species has the spin that is lowest in ωB97M-V, which is the main method. ωB97M(2) is a double hybrid.", "CCSD(T)": "On restricted Hartree–Fock orbitals, in x2c-TZVPPall, plus MP2's change on going to x2c-QZVPPall with added diffuse functions. Hf to Hg instead have cc-pwCVTZ-PP and cc-pwCVQZ-PP, with core potentials. The valence is correlated, with any shells just under it, and the rest is frozen. It isn't extrapolated to a complete basis.", "thermal_terms": "An ideal gas at 1 bar, of rigid rotors with PBE0-D3(BJ)'s unscaled harmonic vibrations. The entropy of modes under about 100 cm⁻¹ is damped by Grimme's formula. Only one conformer counts, so entropies and free energies of floppy molecules are rough. All the methods share these terms, and the spin–orbit shift.", "charges_and_bond_orders": "Intrinsic charges and spin populations come from the DFT code's own form of intrinsic atomic orbitals, and bond orders are Wiberg–Mayer indices in similar orbitals.", "spin_orbit_coupling": "Its shift is that of self-consistent two-component PBE0, in a triple-zeta basis with spin–orbit core potentials on heavy atoms. A light degenerate radical has its first-order lowering instead, and a free F, Cl or Br atom has its hydride's shift plus that lowering (an atom's from the DFT code's built-in PBE atom)."}, "check_against_measurements": "This reaction counts as unchecked, as the check had too few cases like it. On 36 measured main-group bond enthalpies (nearly all to H, halogens or alkyls, and none of them to Ga or In), ωB97M-V is off by a mean of 10 kJ/mol (3.1%), and passes the marks that were set beforehand.", "check_of_the_search": "Of 139 random reactions that were searched again, with 2.5 times the effort and other random starts, 0 of 263 species and 2 of 32 saddles came out over 4 kJ/mol lower. The largest fall in a barrier was 41 kJ/mol (13%). The reaction enthalpies moved by a mean of 0.1 kJ/mol (0.04%). That leaves out 1 whose repeat hadn't ended.", "products_less_reactants": {"enthalpy_at_298_K_kJ_per_mol": {"ωB97M-V": 324.4, "PBE0-D3(BJ)": 309.0, "r²SCAN-D4": 306.7, "ωB97M(2)": 333.7, "CCSD(T)": 334.0}, "agreement": "The 5 values agree on its sign. They span 27 kJ/mol, or 8% of ωB97M-V's.", "its_parts_kJ_per_mol": {"ωB97M-V electronic energy": 336.3, "spin–orbit shift": -1.4, "PBE0-D3(BJ) zero-point energy": -11.1, "heating to 298 K": 0.5}, "PBE0-D3(BJ)_entropy_at_298_K_J_per_mol_K": 195, "ωB97M-V_Gibbs_energy_at_1_bar_kJ_per_mol": {"298 K": 266, "500 K": 224, "700 K": 183}, "D3(BJ)_dispersion's_part_of_PBE0's_value_kJ_per_mol": 19.3}, "the_broken_bond_in_PBE0-D3(BJ)": {"ligand": "OiPr", "distances_Å": {"Sb–O": 1.959}, "bond_order": 0.72, "relaxed_force_constant_N_per_m": 301, "ligand's_intrinsic_charge_e": -0.49, "ligand's_Bader_charge_e": -0.64, "electronic_energy_to_part_the_unrelaxed_fragments_kJ_per_mol": 333, "their_relaxation_afterwards_kJ_per_mol": {"the rest": -7, "the ligand": -6}}, "ceilings_on_the_rate": {"method": "A rough ceiling, as no path was searched: the equilibrium constant, times the rate at which the two products would rejoin if every collision of hard spheres 5 Å across did so, and at most kT/h. A barrier to rejoining, a change of spin or the need to line up makes the real rate lower, perhaps by powers of ten. It's the forward rate alone, in the high-pressure limit, so a small molecule at a reactor's pressure can be far slower, and a surface far faster. The rates aren't checked against measurements, and an error of 10 kJ/mol changes one 8-fold at 300 °C. The methods share their entropies, whose error can be tenfold too, and isn't in the spread.", "200 °C": {"log10_of_the_rate_per_s": {"ωB97M-V": -15.6, "PBE0-D3(BJ)": -13.9, "r²SCAN-D4": -13.7, "ωB97M(2)": -16.7, "CCSD(T)": -16.7}, "spread_across_methods_in_powers_of_ten": 3.0, "in_ωB97M-V": {"set_by": "the products' parting", "ΔH_kJ_per_mol": 323, "log10_of_the_prefactor_of_exp(−ΔH/RT)_per_s": 20.0}}, "300 °C": {"log10_of_the_rate_per_s": {"ωB97M-V": -9.4, "PBE0-D3(BJ)": -8.0, "r²SCAN-D4": -7.8, "ωB97M(2)": -10.2, "CCSD(T)": -10.2}, "spread_across_methods_in_powers_of_ten": 2.5, "in_ωB97M-V": {"set_by": "the products' parting", "ΔH_kJ_per_mol": 322, "log10_of_the_prefactor_of_exp(−ΔH/RT)_per_s": 19.9}}, "400 °C": {"log10_of_the_rate_per_s": {"ωB97M-V": -5.0, "PBE0-D3(BJ)": -3.8, "r²SCAN-D4": -3.6, "ωB97M(2)": -5.7, "CCSD(T)": -5.7}, "spread_across_methods_in_powers_of_ten": 2.1, "in_ωB97M-V": {"set_by": "the products' parting", "ΔH_kJ_per_mol": 320, "log10_of_the_prefactor_of_exp(−ΔH/RT)_per_s": 19.9}}}, "species": [{"species": "Sb(OiPr)3", "name": "triisopropoxoantimony", "formula": "C9H21O3Sb", "spin": "singlet", "starts_relaxed": {"by the learned potential": 52, "by DFT, until clearly higher": 2}, "in_PBE0-D3(BJ)": {"bonds_to_the_centre": [{"ligand": "OiPr", "count": 1, "distances_Å": {"Sb–O": 1.959}, "bond_order": 0.72, "relaxed_force_constant_N_per_m": 301, "ligand's_intrinsic_charge_e": -0.49}, {"ligand": "OiPr", "count": 2, "distances_Å": {"Sb–O": 1.939}, "bond_order": 0.77, "relaxed_force_constant_N_per_m": 319, "ligand's_intrinsic_charge_e": -0.47}], "angles_degrees": {"O–Sb–O": [93, 96, 101]}, "centre's_charge_e": {"intrinsic": 1.44, "Bader": 1.91}, "dipole_moment_D": 1.36, "highest_filled_level_eV": -7.31, "orbital_gap_eV": 6.68, "zero_point_energy_kJ_per_mol": 772.2, "entropy_at_298_K_J_per_mol_K": 579, "strongest_harmonic_infrared_bands_[cm⁻¹,km/mol]": [[620, 134], [994, 290], [1146, 145], [1160, 121], [3131, 190]], "atoms_Å": "Sb 0.000 0.000 0.000; C 1.611 -3.629 1.200; C 1.011 -2.289 1.572; C 1.572 -1.752 2.874; O 1.286 -1.387 0.510; H 1.186 -3.991 0.263; H 2.691 -3.531 1.072; H 1.418 -4.371 1.978; H -0.076 -2.417 1.679; H 2.651 -1.609 2.785; H 1.121 -0.790 3.127; H 1.380 -2.443 3.697; C 1.690 -0.516 -3.798; C 1.884 -0.523 -2.297; C 3.231 0.037 -1.888; O 0.842 0.266 -1.726; H 0.720 -0.935 -4.065; H 1.740 0.506 -4.180; H 2.468 -1.107 -4.287; H 1.812 -1.551 -1.927; H 3.347 -0.006 -0.804; H 4.042 -0.539 -2.339; H 3.321 1.076 -2.212; C -1.958 -1.892 -2.718; C -1.307 -2.281 -1.406; C -1.933 -3.521 -0.802; O -1.449 -1.211 -0.478; H -1.852 -2.689 -3.457; H -3.023 -1.702 -2.563; H -1.502 -0.985 -3.115; H -0.242 -2.480 -1.582; H -2.991 -3.343 -0.597; H -1.442 -3.785 0.135; H -1.850 -4.368 -1.486"}}, {"species": "Sb(OiPr)2", "name": "diisopropoxoantimony", "formula": "C6H14O2Sb", "spin": "doublet", "⟨S²⟩_in_ωB97M-V": 0.754, "starts_relaxed": {"by the learned potential": 32, "by DFT, until clearly higher": 3}, "in_PBE0-D3(BJ)": {"bonds_to_the_centre": [{"ligand": "OiPr", "count": 2, "distances_Å": {"Sb–O": 1.958}, "bond_order": 0.81, "relaxed_force_constant_N_per_m": 307, "ligand's_intrinsic_charge_e": -0.46}], "angles_degrees": {"O–Sb–O": [97]}, "centre's_charge_e": {"intrinsic": 0.92, "Bader": 1.25}, "centre's_intrinsic_spin_population": 0.9, "dipole_moment_D": 0.35, "highest_filled_level_eV": -5.42, "orbital_gap_eV": 3.04, "zero_point_energy_kJ_per_mol": 513.1, "entropy_at_298_K_J_per_mol_K": 474, "strongest_harmonic_infrared_bands_[cm⁻¹,km/mol]": [[980, 113], [995, 103], [1138, 80], [1152, 117], [3132, 133]], "atoms_Å": "Sb 0.000 0.000 0.000; C -1.491 3.262 -0.671; C -1.239 2.137 -1.654; C -2.179 2.189 -2.840; O -1.425 0.877 -1.016; H -0.802 3.198 0.175; H -1.352 4.234 -1.148; H -2.512 3.204 -0.287; H -0.207 2.211 -2.020; H -3.214 2.105 -2.502; H -1.976 1.367 -3.528; H -2.065 3.130 -3.382; C 1.426 -1.803 -2.835; C 1.160 -0.315 -2.719; C 2.062 0.502 -3.619; O 1.383 0.119 -1.381; H 1.260 -2.149 -3.857; H 0.764 -2.367 -2.175; H 2.459 -2.022 -2.556; H 0.115 -0.120 -2.997; H 1.848 1.566 -3.512; H 3.107 0.334 -3.353; H 1.919 0.223 -4.665"}}, {"species": "OiPr", "name": "isopropoxyl radical", "formula": "C3H7O", "smiles": "CC(C)[O]", "spin": "doublet", "⟨S²⟩_in_ωB97M-V": 0.754}], "run_times": ["search over shapes, conformers and spins, with the learned potential OrbMol-v2, 3 runs (11 to 34 atoms): 14 to 417 s each on 4 vCPUs (AMD EPYC).", "PBE0-D3(BJ) relaxations and vibrations, in the DFT code (34 atoms): 405 s on 16 vCPUs (AMD EPYC).", "single points in four functionals, with PBE0's charges and bond orders, in the DFT code (34 atoms): 230 s on 16 vCPUs (AMD EPYC).", "PBE0-D3(BJ) relaxations and vibrations, in the DFT code (23 atoms): 642 s on 8 vCPUs (AMD EPYC).", "single points in four functionals, with PBE0's charges and bond orders, in the DFT code (23 atoms): 170 s on 8 vCPUs (AMD EPYC).", "PBE0-D3(BJ) relaxations and vibrations, in the DFT code (11 atoms): 35 s on 4 vCPUs (AMD EPYC).", "single points in four functionals, with PBE0's charges and bond orders, in the DFT code (11 atoms): 49 s on 4 vCPUs (AMD EPYC).", "PBE0 single points without and with spin–orbit coupling, in the DFT code (34 atoms): 36 s on 16 vCPUs (AMD EPYC).", "CCSD(T) in a triple-zeta basis, and MP2 in a quadruple-zeta one, in the DFT code, 2 runs (23 to 34 atoms): 55 to 58 s each on one H200.", "PBE0 single points without and with spin–orbit coupling, in the DFT code (23 atoms): 103 s on 8 vCPUs (AMD EPYC).", "PBE0 single points without and with spin–orbit coupling, in the DFT code (11 atoms): 33 s on 4 vCPUs (AMD EPYC).", "CCSD(T) in a triple-zeta basis, and MP2 in a quadruple-zeta one, in the DFT code (11 atoms): 95 s on 8 vCPUs (AMD EPYC).", "PBE0-D3(BJ) single points of the two unrelaxed fragments, in the DFT code (23 atoms): 16 s on 8 vCPUs (AMD EPYC)."]}